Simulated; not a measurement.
{"formula": "CuH", "space_group": "P6_3mc", "property": "relaxed structure and ground state", "method": {"name": "optB86b-vdW", "program": "VASP 6.6.1", "in_general": "The crystal is relaxed with density functional theory in VASP, a plane-wave PAW code, using optB86b-vdW, a nonlocal van der Waals functional, with spin. DFT starts from a learned potential's guess (PET-MAD or PET-OMat) where that lies near the starting structure, and from the starting structure too where the guess goes far. A few collinear magnetic orders are tried wherever a moment survives, and the relaxation keeps the starting symmetry unless such an order lowers it. All this is at 0 K, for perfectly ordered crystals, without zero-point energy, spin–orbit coupling or a Hubbard U. VASP gives the energies, forces and stresses, and our own optimiser moves the atoms and the cell, with the stress corrected for the finite cutoff."}, "structure": {"cell": {"a": 2.843, "c": 4.564}, "sites": [["Cu", "2b", "1/3", "2/3", 0], ["H", "2b", "1/3", "2/3", 0.3801]], "relaxed_in": "optB86b-vdW", "starting_structure": "a measured one from the Crystallography Open Database", "before_relaxation": {"space_group": "P6_3mc", "cell": {"a": 2.893, "c": 4.614}, "sites": [["Cu", "2b", "1/3", "2/3", 0], ["H", "2b", "1/3", "2/3", 0.385]]}}, "values": {"volume_Å3_per_atom": 7.99, "density_g_per_cm3": 6.71, "formation_energy_eV_per_atom": 0.14, "band_gap_eV": 0.57, "least_direct_gap_eV": 1.57, "magnetic_order": "none"}, "measured": ["Measured at an unlisted temperature: a = 2.893 Å and c = 4.614 Å (Wyckoff, Crystal Structures, volume 1, 1963; COD 9008866). The relaxed volume is 4.5% smaller. In the measured cell, the relaxed fractional coordinates put every atom within 0.02 Å of its measured place."], "notes_on_the_results": {"notes": ["Relaxed CuH: space group P6_3mc, 4 atoms in the primitive cell, 7.99 Å³ per atom, 6.71 g/cm³", "Neighbours: Cu has 4 H at 1.73 Å and 12 Cu (6 at 2.81 and 6 at 2.84 Å) [CuH₄ tetrahedron]. H has 4 Cu at 1.73 Å.", "Formation energy: 0.140 eV per atom, from fcc Cu (space group Fm-3m) and H₂ molecules.", "Magnetism: no moments survive from a start with parallel spins.", "Band gap (optB86b-vdW): 0.57 eV, indirect, from a point near k = (0.24, 0.24, 0) to Γ. The least direct gap is 1.57 eV, at a point near k = (0.33, 0.32, 0). Here k is in the reciprocal axes of the conventional cell."]}, "run_times": {"this_calculation": ["VASP, optB86b-vdW single point, 3 runs (4 atoms): from 13 s (196 k-points, spin-polarised, light settings) to 19 s (864 k-points) on 16 vCPUs, summing to 49 s.", "The learned potential PET-OMat, finite-difference Hessian to precondition DFT's relaxation (4 atoms): 9 s on 4 vCPUs (AMD EPYC).", "VASP, optB86b-vdW relaxation (4 atoms, 405 k-points, 4 steps): 32 s on 16 vCPUs (Intel Xeon).", "VASP, optB86b-vdW single point with band energies, 4 runs (4 atoms, 847 k-points): from 19 s (bands at 28 k-points) to 37 s (bands at 383 k-points) on 16 vCPUs (AMD EPYC), summing to 1.7 min.", "Together these used 49 vCPU-minutes."]}}